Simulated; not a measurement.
{"formula": "Zr8C5", "space_group": "R-3m", "property": "plasma frequency and Fermi velocity", "method": {"name": "r²SCAN", "program": "The DFT code and BoltzTraP2 26.3.1", "known_error": "In our tests on 28 metals, its plasma frequencies missed the measured ones by 13% in the median and were mostly too high, most of all in the magnets Fe and FeSn, at 1.7 and 2.6 times the measured."}, "notes": ["BoltzTraP2 interpolated the bands from 16269 irreducible k-points. The sums over the Fermi surface are at 300 K, without spin–orbit coupling. The plasma frequency is Drude's, unscreened. All electrons are taken to have one mean free path λ, which isn't calculated. Correlations that make electrons heavier are left out."], "structure": {"cell": {"a": 6.665, "c": 16.312}, "sites": [["Zr", "6c", 0, 0, 0.2433], ["Zr", "18h", 0.1624, 0.8376, 0.0874], ["C", "3a", 0, 0, 0], ["C", "3b", 0, 0, 0.5], ["C", "9d", 0.5, 0, 0.5]], "relaxed_in": "r²SCAN", "starting_structure": "a calculated one, made by putting other elements into a structure from the Materials Project or the Crystallography Open Database and relaxing it with the learned potential PET-OMat"}, "values": {"plasma_frequency_eV": 2.07, "rms_fermi_velocity_1e5_m_per_s": 3.03, "resistivity_times_mean_free_path_1e-16_ohm_m2": 38.4, "lowest_plasma_frequency_eV": 2.0, "highest_plasma_frequency_eV": 2.1, "resistivity_times_mean_free_path_along_best_axis_1e-16_ohm_m2": 37.5, "resistivity_times_mean_free_path_along_worst_axis_1e-16_ohm_m2": 40.5}, "ground_state": {"method": "r²SCAN", "program": "dft", "energy_above_hull_meV_per_atom": 26, "magnetic_order": "none"}, "notes_on_the_results": {"notes": ["The plasma frequency is 2.10 eV in the ab plane and 2.00 along c, with a root mean square of 2.07.", "The resistivity times λ is 37.5 × 10⁻¹⁶ Ω m² in the ab plane and 40.5 along c, with a harmonic mean of 38.4."]}, "run_times": {"this_property": ["r²SCAN single point with band energies (13 atoms, 6×6×6 k-mesh, bands at 44 k-points): 10 s on 4 vCPUs (AMD EPYC).", "r²SCAN single point with band energies, 26 runs (13 atoms, 6×6×6 k-mesh): from 10 s (bands at 111 k-points) to 47 s (bands at 1,441 k-points) on 16 vCPUs (AMD EPYC), summing to 12 min.", "BoltzTraP2, band interpolation and Boltzmann transport, 5 runs (13 atoms, 6 bands): from 2 s (44 irreducible k-points) to 28 s (2,045 irreducible k-points) on 4 vCPUs (AMD EPYC), summing to 43 s.", "BoltzTraP2, band interpolation and Boltzmann transport, 2 runs (13 atoms, 6 bands): 1.8 min (5,761 irreducible k-points) and 23 min (16,269 irreducible k-points) on 32 vCPUs (AMD EPYC).", "Together these used 16 vCPU-hours."]}}